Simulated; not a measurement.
{"formula": "KLiVCl6", "space_group": "C2", "property": "magnetic ground state among collinear orders", "method": {"name": "r²SCAN+U+rVV10 (U = 1 eV on V)", "program": "dft", "known_error": "On oxides and halides with a U in our tests, it told rightly whether a magnet has a net moment or is an antiferromagnet in 158 of 184, missed measured ordered moments by 0.3 μB on average, and gave an order to 10 of 11 that really have none. Its competing phases and elements may have used any of our builds. Put on one zero, their energies agreed within 0.13 meV per atom in nine of ten, but about one magnetic run in fifty ended in another state."}, "notes": ["The moments are spins alone, and a site's is that within a sphere whose radius is about 0.4 of its atom's shortest bond.", "In our tests on five chlorides and bromides, the gap in r²SCAN with a U was up to 1.5 eV too narrow.", "A U can give moments to a compound with one d electron that really has none, as it does the metal SrVO₃, and VO₂, whose ions really pair.", "With a U, an order of the d orbitals can distort a crystal far more than it really does."], "caution": "Some of these results are doubtful; see the notes after them.", "values": {"magnetic_order": "ferromagnetic", "kind_of_order_is_decided_in_this_method": false, "net_moment_μB_per_formula_unit": 1.0, "magnetisation_T": 0.051, "site_moments_μB": {"V": 0.98}, "list_of_orders": [{"order": "parallel spins", "energy_meV_per_magnetic_atom": 0}, {"order": "spins opposed in half of the V–V pairs at 6.29 Å and none at 6.68 Å", "energy_meV_per_magnetic_atom": 0.1}, {"order": "spins opposed in none of the V–V pairs at 6.29 Å and all at 6.68 Å", "energy_meV_per_magnetic_atom": 0.2}, {"order": "spins opposed in half of the V–V pairs at 6.29 Å and all at 6.68 Å", "energy_meV_per_magnetic_atom": 0.2}, {"order": "spins opposed in all of the V–V pairs at 6.29 Å and none at 6.68 Å", "energy_meV_per_magnetic_atom": 0.7}]}, "structure": {"cell": {"a": 6.356, "b": 10.866, "c": 6.682, "beta": 90.37}, "sites": [["K", "2a", 0, 0, 0], ["Li", "2b", 0, 0.6739, 0.5], ["V", "2b", 0, 0.3341, 0.5], ["Cl", "4c", 0.1333, 0.4909, 0.6977], ["Cl", "4c", 0.168, 0.1908, 0.6994], ["Cl", "4c", 0.2057, 0.8204, 0.7066]], "relaxed_in": "r²SCAN+U+rVV10 (U = 1 eV on V)", "starting_structure": "a calculated one from the Alexandria database"}, "ground_state": {"method": "r²SCAN+U+rVV10", "program": "dft", "energy_above_hull_meV_per_atom": 38}, "notes_on_the_results": {"notes": ["By their coarse meshes of k-points, the list's energies can be several meV off.", "The lowest orders that were compared lie within 1 meV per magnetic atom of each other, so in this method the crystal would order only below about 10 K, if at all, unless other pairs of spins couple more strongly.", "The crystal's relaxation began in space group P312 with 9 atoms in the primitive cell, and didn't keep that symmetry.", "The magnetic order is undecided, since the lowest states are too close to rank with confidence. One of them has opposed spins and no net moment, and the values are for another.", "This is the lowest state found from seven collinear starts. The list's distances and energies, per V, are from rougher runs with fewer k-points, on the structure relaxed from parallel spins. With the full k-points, and relaxed only where that promised a gain, the best other state lies 0.1 meV per V higher. The gap depends on the order: in r²SCAN+U+rVV10 and on the same k-points, another state, with opposed spins and no net moment, has a gap that is 0.14 eV wider. The list leaves out further states, from +0.8 up.", "The electrons with a U may settle in several states, and this is the lowest that a search found in this cell. The orbitals with a U have less symmetry than the starting structure, and the atoms were free to follow."]}}